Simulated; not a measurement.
{"formula": "Y3GaS6", "space_group": "Cmc2_1", "property": "point defect", "of": {"defect": "Pr on Y's site", "site": ["Y", "4a", 0, 0.0984, 0]}, "method": {"name": "HSE06 supercell at one k-point, with the atoms held where r²SCAN left them after a search in PBEsol, and corrected for its size, with the 4f electrons of Pr held in the core, as many as Pr³⁺ has", "program": "VASP 6.6.1, with our DFT code for the band gap and the permittivities, and pydefect 0.10.1 for the correction", "known_error": "This sort of defect wasn't checked systematically, but donors' levels deeper than 0.1 eV were 0.3 eV from measured ones on average, and anion vacancies' 0.5 eV; any level at which the 4f shell of Pr gains or loses an electron is missing, and so is any charge that needs one."}, "notes": ["An electron that might trap itself beside it wasn't sought.", "The remaining notes are on the crystal's structure and ground state.", "The gap in r²SCAN is typically 20 to 30% too narrow, by our tests."], "caution": "Some of these results are doubtful; see the notes after them.", "structure": {"cell": {"a": 10.694, "b": 13.287, "c": 6.451}, "sites": [["Y", "4a", 0, 0.0984, 0], ["Y", "8b", 0.185, 0.4002, 0.0875], ["Ga", "4a", 0, 0.2996, 0.6251], ["S", "4a", 0, 0.2832, 0.2758], ["S", "4a", 0, 0.459, 0.7691], ["S", "8b", 0.1626, 0.03, 0.2928], ["S", "8b", 0.1647, 0.2331, 0.8025]], "relaxed_in": "r²SCAN", "starting_structure": "a calculated one from the Materials Project"}, "values": {"stable_charges": null, "transition_levels": null}, "ground_state": {"method": "r²SCAN", "program": "our DFT code", "energy_above_hull_meV_per_atom": 0, "magnetic_order": "none"}, "notes_on_the_results": {"notes": ["Charges from +2 to −2 were calculated, in a supercell of 60 atoms whose images lie 10.7 Å apart. There, at one mean-value k-point, away from Γ, VASP relaxed 18 defect structures with PBEsol, and then, with r²SCAN, the best at each charge that the defect held. A relaxation stops, often at its first step in the second functional, once it is predicted to gain under 4 meV more in the first or 8 meV in the second, and that gain is counted. One that runs out of steps may have up to 50 meV left. The size correction (after Kumagai and Oba) uses a static permittivity of 12.3 to 13.3 by axis. Of two sites it is on the one that is lowest at a charge of 0, by 0.01 eV in PBEsol. Its other charges were started only there, and on another site its levels may differ.", "VASP then ran HSE06 on three of the defect's structures and on the perfect cell, with the atoms held. Those are the states that were stable in r²SCAN or might become so, and the hybrid hasn't tested any other charge. The valence-band top is the perfect cell's highest level, moved by r²SCAN's step from its k-point to the true top, and the gap of 3.1 eV is HSE06's by our DFT code.", "Its levels in HSE06 aren't settled, since the study in r²SCAN, with self-interaction taken out, traps a hole on it, and the hybrid binds it less than that study does, and by under 0.6 eV if at all, on a structure from that study.", "Counting from the valence-band top, the study from r²SCAN's energies, in the same gap, has (+1/0) at 0.32 eV. That study's energy at a charge of +1 isn't plain r²SCAN's, whose self-interaction tends to spread a carrier. The trapped hole's energy is taken from its orbital, as calculated in the same structure without that carrier. Not all of that study's levels are settled.", "These further numbers aren't settled. By HSE06's own states, at +2, +1 and 0, (+2/+1) lies 0.02 eV above the valence-band top, and (+1/0) lies 0.19 eV above the valence-band top."]}, "run_times": {"this_property": ["Our DFT code, r²SCAN single point (20 atoms, 24 k-points): 18 s on 4 vCPUs (AMD EPYC).", "Our DFT code, HSE06 single point with band energies (20 atoms, 36 k-points, bands at 3 k-points): 2.4 min on 32 vCPUs (AMD EPYC).", "Our DFT code, r²SCAN single point with band energies (20 atoms, 54 k-points, bands at 4 k-points): 39 s on 4 vCPUs (AMD EPYC).", "Our DFT code, r²SCAN DFPT Γ-point phonons, permittivity and Born charges with their ground state (20 atoms, 48 k-points, further k-points of its own for the field's response): 91 s on 16 vCPUs (AMD EPYC).", "pydefect, finite-size charge corrections, 23 runs: 2 to 7 s each on 4 vCPUs (AMD EPYC), summing to 68 s.", "Its runs, timed or not, include those on the perfect crystal, and the semilocal search for the defect's structures."]}}